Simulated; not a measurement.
{"formula": "Sr4SbAsO", "space_group": "I4mm", "property": "point defect", "of": {"defect": "As vacancy"}, "method": {"name": "r²SCAN+rVV10 supercell at one k-point, searched from several starting structures in PBEsol, corrected for its size, and set against HSE06's band edges", "program": "VASP 6.6.1, with our DFT code for the band edges and the permittivity, and pydefect 0.10.1 for the correction", "known_error": "Seven anion vacancies' levels were 0.6 eV from measured ones on average; formation energies were 0.5 eV off for Schottky and Frenkel pairs, nearly all in halides, and a like calculation of neutral oxygen vacancies was 0.8 eV off."}, "notes": ["Charges from +3 to −1 were calculated, in a supercell of 56 atoms whose images lie 9.7 Å apart. There, at one mean-value k-point, away from Γ, VASP relaxed twelve defect structures with PBEsol, and then, with r²SCAN+rVV10, the best at each charge that the defect held. A relaxation stops, often at its first step in the second functional, once it is predicted to gain under 4 meV more in the first or 8 meV in the second, and that gain is counted. One that runs out of steps may have up to 50 meV left. The size correction (after Kumagai and Oba) uses a static permittivity of 14 to 21 by axis.", "The remaining notes are on the crystal's structure and ground state.", "The gap in r²SCAN+rVV10 is typically 20 to 30% too narrow, by our tests.", "With spin–orbit coupling a gap in r²SCAN+rVV10 is usually too narrow, so it needn't be nearer the real one than the gap without."], "caution": "Some of these results are doubtful; see the notes after them.", "structure": {"cell": {"a": 4.871, "c": 17.063}, "sites": [["Sr", "2a", 0, 0, 0], ["Sr", "2a", 0, 0, 0.3498], ["Sr", "4b", 0, 0.5, 0.1608], ["Sb", "2a", 0, 0, 0.8039], ["As", "2a", 0, 0, 0.5317], ["O", "2a", 0, 0, 0.1465]], "relaxed_in": "r²SCAN+rVV10", "starting_structure": "a calculated one, made by putting other elements into a structure from the Materials Project or the Crystallography Open Database and relaxing it with the learned potential PET-OMat"}, "values": {"host_band_gap_eV": 1.74, "stable_charges": [3, 2, 1, 0], "transition_levels": [{"charges": "+3/+2", "above_valence_band_eV": 0.05, "below_conduction_band_eV": 1.69}, {"charges": "+2/+1", "above_valence_band_eV": 0.86, "below_conduction_band_eV": 0.88}, {"charges": "+1/0", "above_valence_band_eV": 1.73, "below_conduction_band_eV": 0.01, "kind": "shallow donor"}], "formation_energy_with_fermi_level_at_valence_band_top_eV": {"+3": -1.62, "+2": -1.57, "+1": -0.71, "0": 1.02}, "formation_energy_with_fermi_level_in_mid_gap_eV": 0.16, "growth_for_these_energies": {"favours_the_defect": "most", "chemical_potentials_from_elements_at_0_K_eV": {"As": -3.55}, "in_equilibrium_with": ["elemental Sr", "solid Sr₄Sb₂O from the Materials Project", "solid SrO from the Materials Project"]}, "opposite_growth": {"chemical_potentials_from_elements_at_0_K_eV": {"As": -0.67}, "in_equilibrium_with": ["solid Sr₄Sb₂O from the Materials Project", "solid SrO from the Materials Project", "solid SrAs from the Materials Project"], "adds_to_formation_energy_eV": 2.88}, "unpaired_electrons": {"+3": 0, "+2": 1, "+1": 0}, "capture_of_a_carrier": {"charge_before": 2, "captures": "electron", "zero_phonon_line_eV": 0.88, "relaxation_energy_eV": 0.38, "mean_phonon_energy_meV": 22, "huang_rhys_factor": 17.3, "classical_barrier_to_nonradiative_capture_eV": 0.17, "emission_peak_if_radiative_eV": 0.5, "emission_width_at_300_K_eV": 0.34}}, "ground_state": {"method": "r²SCAN+rVV10", "program": "our DFT code", "energy_above_hull_meV_per_atom": 0, "magnetic_order": "none"}, "notes_on_the_results": {"notes": ["Aligned by the mean electrostatic potential, HSE06's valence-band top lies 0.21 eV below r²SCAN+rVV10's, and its conduction-band bottom 0.09 eV above r²SCAN+rVV10's, whose gap is 1.44 eV with the supercell's settings. These values leave out spin–orbit coupling, which narrows the ground state's gap by 0.13 eV. Unless it is said below, a deep level stays put while those edges move, so its depth changes by that edge's shift.", "The level (+1/0) is shallow: no deeper state of its electron was found by a search that began in PBEsol, and a hydrogen-like model with a calculated band mass of 0.28 free-electron masses binds it by roughly 0.011 eV.", "At a charge of +3, its 9 nearest Sr (at first 3.11 to 3.49 Å away) move by 0.1 to 0.6 Å outwards. At a charge of +2, with one unpaired electron, its 9 nearest Sr (at first 3.11 to 3.49 Å away) move by 0.1 to 0.4 Å outwards. At a charge of +1, its 9 nearest Sr (at first 3.11 to 3.49 Å away) move about 0.1 Å outwards.", "At a charge of +2 the defect can capture an electron from the conduction-band bottom, which frees 0.88 eV. The atoms then move, by 4.8 amu^½ Å in mass-weighted distance, and give 0.38 eV to phonons, so the emission peaks at 0.50 eV. Of that relaxation, 0.13 eV is the correction for the cell's size, mostly for the ions' polarisation beyond it. The motion and its forces are only those within the cell. By the forces that set off that motion, the phonons' mean energy is 22 meV, and so the Huang–Rhys factor is 17. That makes the band 0.21 eV wide at half its height in the cold, and 0.34 eV at 300 K. The two states' parabolas cross 0.17 eV up, which is the classical barrier to capture without light. Any error in HSE06's gap passes into these energies. Stiff modes rule the phonons' mean energy, so the Huang–Rhys factor is a lower bound. In our tests in GaN, this method's emission peaks were 0.15 to 0.9 eV too low.", "That near the valence-band top, and at so high a charge, (+3/+2) may not lie in the gap at all, given the error of the correction for the cell's size. No search was made for a distortion that traps its electron on the host's atoms, and one so light is taken to stay free.", "With the Fermi level at the valence-band top, the formation energy is 3.25 eV at a charge of −1. By these runs that charge is never stable, and in a larger cell the defect may not keep it.", "O₂ is taken as no richer than at 1000 K and 1 bar, and all else is at 0 K. With the Fermi level less than 0.79 eV above the valence-band top its energy is below zero, so it would form until it had pushed the Fermi level back.", "The level (+3/+2) lies inside r²SCAN's own valence band, and would leave the gap if it moved with that edge to HSE06's."]}, "run_times": {"this_property": ["Our DFT code, r²SCAN single point, 2 runs (7 atoms): 9 s (75 k-points) and 14 s (243 k-points) on 4 vCPUs (AMD EPYC).", "Our DFT code, r²SCAN single point with band energies, 6 runs (7 atoms, 75 k-points): from 7 s (bands at 6 k-points) to 19 s (bands at 50 k-points) on 4 vCPUs (AMD EPYC), summing to 62 s.", "Our DFT code, HSE06 single point (7 atoms, 72 k-points): 33 s on 16 vCPUs (AMD EPYC).", "Our DFT code, r²SCAN single point with band energies (7 atoms, 147 k-points, bands at 4 k-points): 13 s on 4 vCPUs (Intel Xeon).", "Our DFT code, r²SCAN DFPT Γ-point phonons, permittivity and Born charges with their ground state (7 atoms, 72 k-points, 576-point k-mesh for the density and further k-points of its own for the field's response): 1.9 min on 16 vCPUs (Intel Xeon).", "pydefect, finite-size charge corrections, 15 runs: 2 to 3 s each on 4 vCPUs, summing to 32 s.", "Its runs, timed or not, include those on the perfect crystal, and any on an element, but not those behind its hull of competing phases."]}}